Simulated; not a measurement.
{"formula": "C10H24CoN2O16S2", "space_group": "P-1", "property": "magnetic ordering temperature, exchange couplings and magnons", "method": {"name": "r²SCAN+U+rVV10 (U = 2.3 eV on Co) fit to collinear orders' energies, with a classical Monte Carlo", "program": "The DFT code and UppASD 6.0.2", "known_error": "On oxides and fluorides with a U it was mostly too low, and came within a quarter of the measured ordering temperature for 7 of 9 in our first test but only 1 of 11 in a second, where it gave 0.1 to 2 times the measured one, and it was far too high for a ferromagnetic iodide."}, "notes": ["These values belong to the calculated collinear order, which may well not be the real one, and another order would have others.", "The couplings are from the energies of collinear orders, with the relaxed crystal held. 14 runs were made, in cells of up to 110 atoms. The k-meshes have 12 points.", "The remaining notes are on the crystal's structure and ground state.", "In our tests on oxides, the gap in r²SCAN with a U missed measured ones by 0.5 eV on average, and was about as often too wide as too narrow.", "r²SCAN+U+rVV10 can choose the wrong magnetic order, or give one to a crystal that really has none."], "caution": "Some of these results are doubtful; see the notes after them.", "values": {"curie_temperature_K": null}, "structure": {"cell": {"a": 7.545, "b": 8.234, "c": 8.51, "alpha": 90.92, "beta": 108.77, "gamma": 105.33}, "sites": [["N", "2i", 0.467, 0.3576, 0.7333], ["H", "2i", 0.014, 0.322, 0.4827], ["H", "2i", 0.0013, 0.7158, 0.2389], ["H", "2i", 0.0622, 0.4534, 0.3622], ["H", "2i", 0.0618, 0.8056, 0.7804], ["H", "2i", 0.1599, 0.5559, 0.9076], ["H", "2i", 0.2014, 0.7462, 0.3863], ["H", "2i", 0.1412, 0.0612, 0.463], ["H", "2i", 0.2663, 0.9287, 0.885], ["H", "2i", 0.2963, 0.9866, 0.5733], ["H", "2i", 0.3559, 0.522, 0.5766], ["H", "2i", 0.3627, 0.2504, 0.6588], ["H", "2i", 0.4088, 0.7968, 0.1036], ["Co", "1a", 0, 0, 0], ["C", "2i", 0.2611, 0.3626, 0.0516], ["C", "2i", 0.2648, 0.5322, 0.0192], ["C", "2i", 0.4, 0.6665, 0.1258], ["C", "2i", 0.402, 0.346, 0.206], ["C", "2i", 0.4662, 0.5141, 0.6922], ["O", "2i", 0.0646, 0.3388, 0.3896], ["O", "2i", 0.0687, 0.6728, 0.3425], ["O", "2i", 0.1367, 0.8759, 0.8886], ["O", "2i", 0.142, 0.236, 0.9484], ["O", "2i", 0.2097, 0.0537, 0.5792], ["O", "2i", 0.2211, 0.0411, 0.2411], ["O", "2i", 0.4497, 0.8301, 0.5655], ["O", "2i", 0.503, 0.9211, 0.8553], ["S", "2i", 0.4211, 0.1445, 0.2612]], "relaxed_in": "r²SCAN+U+rVV10 (U = 2.3 eV on Co)", "starting_structure": "a measured one from the Crystallography Open Database"}, "ground_state": {"method": "r²SCAN+U+rVV10", "program": "dft", "energy_above_hull_meV_per_atom": 120, "magnetic_order": "ferromagnetic", "kind_of_order_is_decided_in_this_method": false}, "notes_on_the_results": {"notes": ["The fit is too poor for any of the figures below to be given as a value. Such a misfit comes from couplings of more than two spins, from orbitals that are filled differently in different orders, or from longer couplings than could be fitted.", "They are fitted to E = −Σ J e·e over pairs of unit vectors, so a positive J favours parallel spins. There are 4 couplings, out to 9.4 Å, which take in those of longer bonds. Of the couplings, 3 are too small to tell from none, and taken as none. The fit misses the energies by 0.00 meV per spin, where those energies span 0.01 meV per spin. The spins are Co 3.0 μB, by the orders' net moments.", "No coupling reaches 0.01 meV, so its spins are as good as free, and there are no values.", "The remaining notes are on the crystal's structure and ground state.", "Its volume ends 7% smaller than in the measured structure from which it began. The calculation leaves out thermal and zero-point expansion.", "The magnetic order is undecided, since the lowest states are too close to rank with confidence. The spins lie 7.5 Å or more apart and hardly couple, so they would be paramagnetic at all but the lowest temperatures."]}, "run_times": {"this_property": ["r²SCAN+U+rVV10 single point, 14 runs (110 atoms, 12 k-points, spin-polarised): 22 to 53 s each on 16 vCPUs (Intel Xeon), summing to 8.5 min."]}}